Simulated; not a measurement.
{"formula": "Mn2Rh5ZnB2", "space_group": "P4/mbm", "property": "Bader charges", "method": {"name": "r²SCAN, with Bader's analysis of the density", "program": "our DFT code", "known_error": "In our tests on over 100 crystals, our DFT code's and VASP's mean charges of an element differed by 0.01 e in the median, and by about 0.3 e at most, in perchlorates, where our DFT code's match a calculation with all the electrons."}, "notes": ["Sites are numbered by element in the order of the structure's list, and are given only where an element's atoms differ by 0.05 e or more.", "A Bader charge is not an oxidation state: in a salt it's usually smaller, and in an alloy it also counts how the atoms share the space.", "Our own script averages the atoms' charges, and gives any maximum of the density on a bond between two like atoms of a non-metal or metalloid to those atoms.", "Electrons between the atoms, as in an electride, count as an atom's unless the density has a maximum there.", "The remaining notes are on the crystal's structure and ground state.", "r²SCAN can give a metal moments that are too large, or that the real one lacks, and can choose the wrong order."], "values": {"mean_charges_e": {"Mn": 0.97, "Rh": -0.48, "Zn": 0.32, "B": 0.07}, "charges_of_unlike_sites_e": {"Rh1": -0.42, "Rh2": -0.5}, "mean_basin_volumes_Å3": {"Mn": 10.8, "Rh": 15.7, "Zn": 10.8, "B": 6.6}}, "structure": {"cell": {"a": 9.274, "c": 2.892}, "sites": [["Mn", "4g", 0.177, 0.677, 0], ["Rh", "2c", 0, 0.5, 0.5], ["Rh", "8j", 0.0704, 0.2155, 0.5], ["Zn", "2a", 0, 0, 0], ["B", "4g", 0.3721, 0.8721, 0]], "relaxed_in": "r²SCAN", "starting_structure": "a calculated one from the Alexandria database"}, "ground_state": {"method": "r²SCAN", "program": "our DFT code", "energy_above_hull_meV_per_atom": 0, "magnetic_order": "antiferromagnetic"}, "run_times": {"this_property": ["Our DFT code, r²SCAN single point with Bader charges (40 atoms, 180 k-points, spin-polarised): 2.3 min on 16 vCPUs (AMD EPYC)."]}}